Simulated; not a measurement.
{"formula": "AgTe3", "space_group": "Im-3m", "property": "Raman spectrum", "method": {"name": "harmonic modes at Γ, from force constants by displacements in r²SCAN+rVV10", "program": "The DFT code, with our own scripts for the modes and their symmetries", "known_error": "In our tests on 8 metals, half of 23 measured Raman lines were met within 2.1%, but three were 13 to 15% off."}, "notes": ["The k-points can move a metal's low modes far: in our tests a denser mesh raised one by half in one metal, and made a large imaginary one real in another.", "The values leave out spin–orbit coupling.", "The remaining notes are on the crystal's structure and ground state.", "The measured crystal that matches it was made under high pressure, and may be only metastable at normal pressure."], "structure": {"cell": {"a": 6.074}, "sites": [["Ag", "2a", 0, 0, 0], ["Te", "6b", 0, 0.5, 0.5]], "relaxed_in": "r²SCAN+rVV10", "starting_structure": "a measured one from the Crystallography Open Database"}, "values": {"lines_allowed_by_symmetry": 0, "strongest_line_cm-1": null, "strongest_line_percent_of_area": null, "strongest_line_efficiency_1e-9_per_cm_per_sr": 0, "total_efficiency_1e-9_per_cm_per_sr": 0, "lines": [], "optical_modes_by_where_symmetry_allows_them": {"infrared": "2T1u", "neither Raman nor infrared": "T2u"}}, "ground_state": {"method": "r²SCAN+rVV10", "program": "dft", "energy_above_hull_meV_per_atom": 11, "magnetic_order": "none"}, "notes_on_the_results": {"notes": ["There is no first-order Raman line. Weaker scattering by pairs of phonons isn't calculated.", "A separate calculation of its harmonic spectrum, by frozen waves, found no imaginary mode at its own wavevectors.", "The remaining notes are on the crystal's structure and ground state.", "The crystal's relaxation began in space group R3m with 4 atoms in the primitive cell, and ended within 0.03 Å of the higher symmetry of space group Im-3m."]}, "run_times": {"this_property": ["r²SCAN+rVV10 finite-difference Γ-point phonons with their ground state (4 atoms, 13×13×13 k-mesh): 3.1 min on 16 vCPUs (AMD EPYC)."]}}